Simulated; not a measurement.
{"formula": "K2TcI4Cl2", "space_group": "C2/m", "property": "orbital make-up of the electronic states", "method": {"name": "r²SCAN+rVV10, with Löwdin's projections of the states", "program": "our DFT code", "known_error": "In our tests on 61 crystals, our DFT code and VASP agreed within 0.05 eV on a centre and 1 point on a share nine times in ten, but another choice of orbitals often changes a share by 10 to 60% of itself, and typically moves a centre by 0.1 eV, or by 0.3 for an early metal's d and 0.7 for a metal's p."}, "notes": ["Our DFT code projects the states on free atoms' orbitals, made orthogonal by Löwdin's method, and our own script averages over energy, so counts and shares are approximate.", "A shell's centre is the mean energy of the middle 80% of its filled states, over all its element's atoms, and its marks are the means around their 10% and 90% points. Its count includes its share of the bonds, so a formally empty shell has one too.", "Energies are from the valence-band top, and states are counted down to −12 eV, or −17 for K 3p, I 5p and Cl 3p. A shell may have gaps between its marks, so its centre is a mean and needn't be a level. Weight in a distant band can pull a mark far out, and the centre too.", "The shares of the highest filled and the lowest empty state are means over any states that are degenerate with them. Those within 0.3 eV can differ, since a flatter band nearby can outweigh that state.", "The rest of the states lies in shells that aren't named, such as most elements' outer s, or in no orbital, as between the atoms. Most metals' empty p shells aren't projected on, so their neighbours' counts and shares take in part of that weight.", "These states are calculated without spin–orbit coupling, which would split I 5p.", "The remaining notes are on the crystal's structure and ground state.", "Without a U, the gap in r²SCAN+rVV10 of a compound with moments on an open d shell can be several times too narrow.", "r²SCAN+rVV10 can choose the wrong magnetic order, or give one to a crystal that really has none."], "structure": {"cell": {"a": 12.651, "b": 7.867, "c": 7.901, "beta": 128.89}, "sites": [["K", "4i", 0.2492, 0, 0.7941], ["Tc", "2a", 0, 0, 0], ["I", "8j", 0.033, 0.2457, 0.2762], ["Cl", "4i", 0.2358, 0, 0.1854]], "relaxed_in": "r²SCAN+rVV10", "starting_structure": "a calculated one from the Alexandria database"}, "values": {"filled_shells": {"K 3p": {"electrons_per_atom": 6.0, "centre_eV": -13.14, "lower_mark_eV": -13.2, "upper_mark_eV": -13.1}, "Tc 4d": {"electrons_per_atom": 5.4, "centre_eV": -3.05, "lower_mark_eV": -4.5, "upper_mark_eV": -0.9}, "I 5p": {"electrons_per_atom": 5.4, "centre_eV": -1.68, "lower_mark_eV": -3.6, "upper_mark_eV": -0.5}, "Cl 3p": {"electrons_per_atom": 5.5, "centre_eV": -2.84, "lower_mark_eV": -4.5, "upper_mark_eV": -1.0}}, "shares_within_0.3_eV_of_the_valence_band_top_percent": {"I 5p": 98, "Tc 4d": 1, "Cl 3p": 1, "the rest": 1}, "shares_within_0.3_eV_of_the_conduction_band_bottom_percent": {"Tc 4d": 78, "I 5p": 12, "Cl 3p": 6, "the rest": 3}, "shares_of_the_highest_filled_state_percent": {"I 5p": 99, "Tc 4d": 1}, "shares_of_the_lowest_empty_state_percent": {"Tc 4d": 80, "I 5p": 14, "the rest": 5}}, "ground_state": {"method": "r²SCAN+rVV10", "program": "our DFT code", "energy_above_hull_meV_per_atom": 15, "magnetic_order": "antiferromagnetic"}, "notes_on_the_results": {"notes": ["The highest energy at which K 3p holds most of the states is −13.08 eV, and the next band begins 0.70 eV above that."]}, "run_times": {"this_property": ["Our DFT code, r²SCAN+rVV10 single point with density of states (18 atoms, 48 k-points, 320-point k-mesh for the density of states, spin-polarised): 3.4 min on 16 vCPUs (Intel Xeon)."]}}